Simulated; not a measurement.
{"title": "H₂O breaking the Si–Si back bond of (*Si)₂SiF₂, on Si(100)-(2×1), with one F on each dimer atom (after 1 F₂)", "sort": "cleavage of a back bond", "process": "chemical etching, by neutral molecules or atoms in a vacuum, with no ions, light or solvent", "equation": "(*Si)₂SiF₂ + H₂O(g) → (*Si)SiF₂(OH) + *SiH", "notation": "A star marks an atom that is bound to the rest of the solid, a dot a dangling bond, and (g) one molecule or atom in the gas.", "surface": "Si(100)-(2×1), with one F on each dimer atom. The surface had already been through (*Si)₂(*SiF)SiF + F₂(g) → (*Si)₂SiF₂ + *SiF₂. Each earlier step gave the lowest such product that a search found, whatever its barrier.", "molecules": ["H₂O, water"], "series": [{"series": "A molecule breaks one of a surface atom's bonds (the proton's relay: none; the surface: Si(100)-(2×1), with one F on each dimer atom; the site: 1; the bond: to *Si (a back bond); the atom's end groups: F₂; the atom's bonds to the solid: 2; the earlier steps: 1 × F₂)", "what_changes": "the etchant", "here": "H₂O"}, {"series": "A molecule breaks one of a surface atom's bonds (the etchant: H₂O; the proton's relay: none; the atom's end groups: F₂; the atom's bonds to the solid: 2; the earlier steps: 1 × F₂; the kind of bond: one to the solid)", "what_changes": "the surface and its site", "here": "Si(100)-(2×1), with one F on each dimer atom; site 1; (*Si)₂SiF₂; bond to *Si (a back bond)"}, {"series": "A molecule breaks one of a surface atom's bonds (the etchant: H₂O; the proton's relay: none; the surface: Si(100)-(2×1), with one F on each dimer atom; the site: 1; the atom's end groups at first: F; the kind of bond: one to the solid; the earlier steps' gas: F₂)", "what_changes": "the number of earlier steps on that atom", "here": "1, (*Si)₂SiF₂, bond to *Si (a back bond)"}, {"series": "A molecule breaks one of a surface atom's bonds (the etchant: H₂O; the proton's relay: none; the surface: Si(100)-(2×1), with one X on each dimer atom; the site: 1; the bond: to *Si (a back bond); the atom's end groups: X₂; the atom's bonds to the solid: 2; the earlier steps: 1 × X₂)", "what_changes": "the halogen X", "here": "F"}], "method": {"slab": "The slab was cut from the bulk crystal, with 7 atomic layers and an H-capped back. The lowest 2 layers and their H are held. For this record DFT relaxed all but the 32 held atoms of the slab's 82 (Si₅₆H₁₆F₁₀), in a periodic cell of 10.87 by 10.87 Å at 90° (1.18 nm²) that is 25 Å high. The cell's sides and the held atoms' places were set beforehand, with our DFT code, another plane-wave PAW code.", "dft": "Plane-wave PAW DFT in VASP 6.6.1, with a cutoff of 500 eV, a 2×2 mesh of k-points shifted from Γ by 0.5 and 0.5 of a step, Gaussian smearing of 0.01 eV and a dipole correction. Each gas is one molecule in a box, at the same cutoff. The PAW datasets are VASP's F_GW_new, H_GW, O_GW_new and Si, whose projectors are applied in real space on slabs. Structures were converged on r²SCAN+rVV10's own forces, to 0.03 eV/Å unless a doubt says otherwise, by our optimiser, in which a learned potential only chooses the next point. Each energy is then a single point from a fresh start, with its total moment held at a whole number. Where a closed shell on a slab had orbitals that polarise easily, or a narrow gap, a start with opposed moments was tried too, and a triplet if that won, if the gap was narrow or, in r²SCAN+rVV10, if one atom had filled and empty levels close together. A molecule with a small gap was tried at other total moments. Other methods began from r²SCAN+rVV10's moments, and on a slab kept an open shell's total. The lowest state is given, and that search can miss a lower one. The values in HSE06-D3(BJ), rev-vdW-DF2 and RPBE are such single points on r²SCAN+rVV10's structures, and not those methods' own minima or saddles. RPBE has no dispersion term, so can put a state that dispersion binds, as it does a large adsorbed molecule, far too high. Short launches in RPBE start each run, seed its spins, and print the charges of r²SCAN+rVV10's orbitals, which they then hold still. Their energies and forces, of which VASP can warn, aren't used. HSE06's exact exchange is on VASP's coarser grid (PRECFOCK = Fast), which by an estimate puts about 1% of such cases off by 0.02 to 0.05 eV, or over 10% of a small value.", "search": "Paths were searched with the potential PET-MAD (PET-MAD-S 1.6, learned from r²SCAN without spin), with D3(BJ) added. From 2 choices of reacting atoms it relaxed 100 poses with the bonds half made, tried to climb from 6 of them to saddles, and drove the bonds from 10 other starts, and found 16 paths, repeats included. 4 of the lowest paths were then tried in DFT. The record gives one that runs downhill from the gas if there is one, and otherwise the lowest, preferring those without side reactions. Each saddle has a negative curvature in DFT, and was followed down on both sides. A lower path, or another reaction altogether, may exist. Any barrier between the gas and the path's start wasn't searched for in DFT. Beside those counts, a second search from 27 new starts, with another learned potential, offered DFT one further path. The path that is given came from it. The lowest product was also sought by a second search, from new starts.", "clusters": "A value “on a cluster” is the slab's in HSE06-D3(BJ), plus the named method's less HSE06-D3(BJ)'s on H14F2OSi6, which is cut from each structure around the reacting atoms, with H on its 12 cut bonds. A gas is its own cluster. Those runs are PySCF's, all-electron and scalar-relativistic (X2C), with density fitting and no counterpoise correction. The functionals are in x2c-TZVPPall with added diffuse functions, and the VV10 and rVV10 terms are evaluated on densities that were converged without them. CCSD(T) is on restricted Hartree–Fock orbitals in x2c-TZVPPall, with a frozen core, and without the empty natural orbitals that MP2 and HSE06 hardly fill. MP2 adds those orbitals and the step to x2c-QZVPPall with diffuse functions, without extrapolating. Whatever the cluster leaves out, such as most of a molecule's binding by dispersion, stays the hybrid's. As a test of the cut, the change from r²SCAN+rVV10 to HSE06-D3(BJ) in the barrier differs by 0.06 eV between cluster and slab, or 6% of that value. In six steps of deposition, ωB97M-V's values on a cluster lay a mean 0.07 eV (6%) from its values on the whole slab in our DFT code, mostly binding more, and 0.19 eV (25%) for one adsorption.", "zero_point_terms": "They are harmonic, from the vibrations of 11 atoms at and around the reacting bonds, with all the others held. DFT's are from central differences of 0.03 Å, which soften the turning of an X–H, so that a free H₂'s or HF's reads up to about 200i cm⁻¹. "}, "known_errors": ["Where 17 saddles from the same search were set against experiments, mostly for small molecules on silicon and metals, r²SCAN+rVV10's energy from the gas was off by 0.38 eV on average (70% of their mean size), and too low in 16. Against seven measured activation energies of eliminations from silanes, halodisilanes and germanes in the gas, r²SCAN+rVV10 with zero-point terms was off by 0.18 eV on average (8%), and missed our mark on the changes between like reactions (0.28 eV off, or about 100% of their mean size). On those molecules ωB97M-V (7%) and CCSD(T) (5%) met our marks. The highest step of one atom's removal didn't predict the measured activation energies of eight whole etches of Si and SiO₂, and missed our mark. Three of those, all by halogens or their atoms, had a stage for which no path to a stable product was found, and the other five were off by 0.8 eV on average (about 80%). These checks, and any counts of repeated searches, are from calculations in our DFT code, another code. The quickest 26 of 28 steps that were searched afresh in both codes had the same sort of outcome, though in one a search found only a part of the path. Their r²SCAN+rVV10 barriers and other energies differed by a mean 0.018 eV (under 2%), and by at most 0.05 eV but for two reaction energies (0.13 and 0.28 eV), whose searches probably found different products. The other 2 weren't compared.", "In a random 44 steps with a whole barrier, a harder search from another seed moved that by a mean 0.04 eV (3%), and lowered no highest saddle by over 0.05 eV, but in two it found only a barrier 0.3 or 0.5 eV (5 or 48%) higher. Of eight with a partial or stray path, it lowered one by 1.05 eV (75% of those barriers' mean). Of 11 with no barrier, it gave a saddle in one. ", "Energies are electronic ones, extrapolated to no smearing, with no zero-point, thermal or entropy terms and no spin–orbit coupling. They hold for this slab and coverage, and the slab's size wasn't varied for this case.", "A surface that earlier steps prepared may not be in its lowest form. "], "reacting_bonds": {"mechanism_searched": "The reacting Si atom gains OH, and the Si atom from which it parts gains H.", "site_and_mechanism": "directly", "bonds_to_form": ["Si49–O83", "Si48–H84"], "bonds_to_break": ["O83–H84", "Si49–Si48"]}, "outcome": "One saddle was found on the path.", "values": [{"quantity": "barrier", "definition": "The energy of the saddle less that of the path's start.", "eV": {"r²SCAN+rVV10": 1.07, "CCSD(T) on a cluster": 1.18, "HSE06-D3(BJ)": 1.02, "rev-vdW-DF2": 0.99, "RPBE": 1.0, "ωB97M-V on a cluster": 1.09}, "agreement": "The slab's 3 methods with dispersion span 0.08 eV, or 7% of r²SCAN+rVV10's value.", "zero_point_term_to_add_eV": {"r²SCAN+rVV10": 0.0}}, {"quantity": "saddle's energy from the gas", "definition": "The energy of the saddle less that of the reactants apart. It's negative where the saddle lies below the gas's level.", "eV": {"r²SCAN+rVV10": 0.51, "CCSD(T) on a cluster": 0.71, "HSE06-D3(BJ)": 0.57, "rev-vdW-DF2": 0.51, "RPBE": 1.02, "ωB97M-V on a cluster": 0.58}, "agreement": "The slab's 3 methods with dispersion agree on the sign, and span 0.06 eV, or 12% of r²SCAN+rVV10's value. RPBE, without dispersion, has the same sign as r²SCAN+rVV10.", "zero_point_term_to_add_eV": {"r²SCAN+rVV10": 0.08}}, {"quantity": "reverse barrier", "definition": "The energy of the saddle less that of the path's end.", "eV": {"r²SCAN+rVV10": 1.58, "CCSD(T) on a cluster": 1.75, "HSE06-D3(BJ)": 1.45, "rev-vdW-DF2": 1.43, "RPBE": 1.47, "ωB97M-V on a cluster": 1.68}, "agreement": "The slab's 3 methods with dispersion span 0.15 eV, or 9% of r²SCAN+rVV10's value.", "zero_point_term_to_add_eV": {"r²SCAN+rVV10": 0.05}}, {"quantity": "adsorption energy", "definition": "The energy of the path's start less that of the reactants apart. It's negative where the gas binds, before it reacts. Only places near the reacting sites were searched.", "eV": {"r²SCAN+rVV10": -0.56, "CCSD(T) on a cluster": -0.47, "HSE06-D3(BJ)": -0.45, "rev-vdW-DF2": -0.48, "RPBE": 0.01, "ωB97M-V on a cluster": -0.5}, "agreement": "The slab's 3 methods with dispersion agree on the sign, and span 0.11 eV, or 20% of r²SCAN+rVV10's value.", "zero_point_term_to_add_eV": {"r²SCAN+rVV10": 0.08}}, {"quantity": "reaction energy", "definition": "The energy of the path's end less that of the reactants apart. It's negative where the step releases energy. The product is the minimum in which this path ends, and may not be the lowest.", "eV": {"r²SCAN+rVV10": -1.07, "CCSD(T) on a cluster": -1.04, "HSE06-D3(BJ)": -0.88, "rev-vdW-DF2": -0.92, "RPBE": -0.45, "ωB97M-V on a cluster": -1.09}, "agreement": "The slab's 3 methods with dispersion agree on the sign, and span 0.19 eV, or 18% of r²SCAN+rVV10's value. RPBE, without dispersion, has the same sign as r²SCAN+rVV10.", "zero_point_term_to_add_eV": {"r²SCAN+rVV10": 0.02}}, {"quantity": "reaction energy to the lowest product found", "definition": "The same equation's energy, to the lowest product of a separate search over sites and conformers, which a learned potential proposed and DFT relaxed. No path to that product was calculated. This case's series take this value. Its route or site: directly. In it Si41 is bonded to H84, Si37, Si50 and Si34; Si49 is bonded to F73, F81, O83 and Si48; O83 is bonded to H85 and Si49; H84 is bonded to Si41.", "eV": {"r²SCAN+rVV10": -1.12, "HSE06-D3(BJ)": -0.91, "rev-vdW-DF2": -0.95, "RPBE": -0.44}, "agreement": "The slab's 3 methods with dispersion agree on the sign, and span 0.21 eV, or 19% of r²SCAN+rVV10's value. RPBE, without dispersion, has the same sign as r²SCAN+rVV10."}], "rate_constants": {"about": "log₁₀ of rates in s⁻¹ over one saddle at one site, by harmonic transition-state theory. Each takes its method's energies, and r²SCAN+rVV10's quantum vibrations of the atoms that the zero-point terms cover, with those under 50 cm⁻¹ raised to that. The spread is that of the methods with dispersion. It isn't the whole error, since tunnelling, other paths, anharmonic motion and the other atoms' entropy are left out. None is given where a barrier is too low for the theory, or from a molecule that the method binds by under 3kT. They haven't been checked against measurements, and aren't rates of growth or etching.", "tables": [{"of": "From the gas over the saddle. It's for a free site and an ideal gas at 1 Torr, and holds while adsorbed molecules mostly desorb again. None is given where they would mostly fill the site.", "rates": [{"celsius": 25, "log10_per_second": {"r²SCAN+rVV10": -7.7, "CCSD(T) on a cluster": -11.1, "HSE06-D3(BJ)": -8.7, "rev-vdW-DF2": -7.7, "RPBE": -16.3, "ωB97M-V on a cluster": -8.9}, "spread_in_decades": 3.4}, {"celsius": 250, "log10_per_second": {"r²SCAN+rVV10": -3.7, "CCSD(T) on a cluster": -5.6, "HSE06-D3(BJ)": -4.3, "rev-vdW-DF2": -3.7, "RPBE": -8.6, "ωB97M-V on a cluster": -4.4}, "spread_in_decades": 1.9}, {"celsius": 600, "log10_per_second": {"r²SCAN+rVV10": -1.4, "CCSD(T) on a cluster": -2.6, "HSE06-D3(BJ)": -1.8, "rev-vdW-DF2": -1.5, "RPBE": -4.4, "ωB97M-V on a cluster": -1.9}, "spread_in_decades": 1.2}]}, {"of": "From the path's start over the saddle. The molecule can desorb instead, so this doesn't rank gases by how readily they react.", "rates": [{"celsius": 25, "log10_per_second": {"r²SCAN+rVV10": -6.0, "CCSD(T) on a cluster": -7.9, "HSE06-D3(BJ)": -5.2, "rev-vdW-DF2": -4.7, "RPBE": null, "ωB97M-V on a cluster": -6.4}, "spread_in_decades": 3.2}, {"celsius": 250, "log10_per_second": {"r²SCAN+rVV10": 1.5, "CCSD(T) on a cluster": 0.4, "HSE06-D3(BJ)": 1.9, "rev-vdW-DF2": 2.2, "RPBE": null, "ωB97M-V on a cluster": 1.3}, "spread_in_decades": 1.8}, {"celsius": 600, "log10_per_second": {"r²SCAN+rVV10": 5.5, "CCSD(T) on a cluster": 4.8, "HSE06-D3(BJ)": 5.7, "rev-vdW-DF2": 5.9, "RPBE": null, "ωB97M-V on a cluster": 5.3}, "spread_in_decades": 1.1}]}, {"of": "Backwards from the path's end over the saddle.", "rates": [{"celsius": 25, "log10_per_second": {"r²SCAN+rVV10": -15.3, "CCSD(T) on a cluster": -18.1, "HSE06-D3(BJ)": -13.1, "rev-vdW-DF2": -12.8, "RPBE": -13.3, "ωB97M-V on a cluster": -16.9}, "spread_in_decades": 5.3}, {"celsius": 250, "log10_per_second": {"r²SCAN+rVV10": -3.4, "CCSD(T) on a cluster": -5.0, "HSE06-D3(BJ)": -2.1, "rev-vdW-DF2": -1.9, "RPBE": -2.3, "ωB97M-V on a cluster": -4.3}, "spread_in_decades": 3.1}, {"celsius": 600, "log10_per_second": {"r²SCAN+rVV10": 2.9, "CCSD(T) on a cluster": 2.0, "HSE06-D3(BJ)": 3.7, "rev-vdW-DF2": 3.8, "RPBE": 3.6, "ωB97M-V on a cluster": 2.4}, "spread_in_decades": 1.8}]}]}, "states": {"about": "All of these are r²SCAN+rVV10's, unless a key names another method. An atom's number is its place in the cell, and a bonded neighbour is any atom within about 1.3 times the sum of the covalent radii, which at a saddle can be a mere contact. Energies count from the surface before the step, with any arriving gas far away. An imaginary wavenumber is from DFT's curvature along a direction that the optimiser's model gave, so its size is roughly a lower limit. Stiff vibrations are the harmonic ones above 1300 cm⁻¹, of the atoms around the reacting bonds alone. A slab's gap and edges are those of the whole thin slab at its k-points, surface states and underside included, so they aren't the material's own. Those points omit Γ, so they can overstate even the slab's gap, and serve only to compare states. Where a molecule has no bound empty level, its LUMO is a state of its box. The dipole is the whole cell's, and is positive where its positive end is on top. Bader's charges are left out where their basins were doubtful, and on a slab with covalent bonds between like atoms, where their signs can mislead. Hirshfeld's are on another scale, and are usually several times smaller. ", "in_order": [{"state": "the surface before the step", "is": "a minimum", "lengths_Å": {"Si49–Si48": 2.34}, "bonded_neighbours_Å": {"Si48": "Si49 2.34, Si36 2.35, Si56 2.36, Si33 2.37", "Si49": "F81 1.58, F73 1.60, Si48 2.34, Si41 2.35"}, "hirshfeld_charges_e": {"Si48": -0.02, "Si49": 0.34}, "gap_eV": {"r²SCAN+rVV10": 1.45, "HSE06-D3(BJ)": 1.91}, "band_edges_from_the_vacuum_eV": {"r²SCAN+rVV10": {"highest_filled": -6.76, "lowest_empty": -5.31}, "HSE06-D3(BJ)": {"highest_filled": -7.11, "lowest_empty": -5.2}}, "dipole_e_Å": -1.03}, {"state": "the arriving gas", "is": "a molecule of H₂O", "lengths_Å": {"O83–H84": 0.96}, "stiff_vibrations_per_cm": [1629, 3778, 3882], "bonded_neighbours_Å": {"O83": "H84 0.96, H85 0.96", "H84": "O83 0.96"}, "hirshfeld_charges_e": {"O83": -0.31, "H84": 0.15}, "homo_lumo_gap_eV": {"r²SCAN+rVV10": 7.19, "HSE06-D3(BJ)": 7.95}}, {"state": "the path's start", "is": "a minimum", "energy_eV": -0.56, "lengths_Å": {"Si49–O83": 2.96, "Si48–H84": 3.6, "O83–H84": 0.96, "Si49–Si48": 2.35}, "stiff_vibrations_per_cm": [1608, 3723, 3823], "bonded_neighbours_Å": {"Si48": "Si49 2.35, Si56 2.36, Si36 2.37, Si33 2.37", "Si49": "F81 1.58, F73 1.61, Si41 2.35, Si48 2.35", "O83": "H84 0.96, H85 0.97", "H84": "O83 0.96"}, "hirshfeld_charges_e": {"Si48": 0.0, "Si49": 0.34, "O83": -0.26, "H84": 0.15}, "gap_eV": {"r²SCAN+rVV10": 1.46, "HSE06-D3(BJ)": 1.92}, "dipole_e_Å": -0.74}, {"state": "the saddle", "is": "a saddle", "energy_eV": 0.51, "lengths_Å": {"Si49–O83": 1.78, "Si48–H84": 2.37, "O83–H84": 0.99, "Si49–Si48": 3.32}, "angles_deg": {"H84–O83–Si49": 113, "Si48–Si49–O83": 68, "O83–H84–Si48": 132, "Si49–Si48–H84": 45}, "stiff_vibrations_per_cm": [1521, 3073, 3272], "bonded_neighbours_Å": {"Si48": "Si56 2.34, Si36 2.34, Si33 2.37", "Si49": "F81 1.57, F73 1.60, O83 1.78, Si41 2.33", "O83": "H84 0.99, H85 1.00, Si49 1.78", "H84": "O83 0.99"}, "hirshfeld_charges_e": {"Si48": -0.12, "Si49": 0.44, "O83": -0.12, "H84": 0.15}, "gap_eV": {"r²SCAN+rVV10": 1.02, "HSE06-D3(BJ)": 1.42}, "dipole_e_Å": -0.69}, {"state": "the path's end", "is": "a minimum", "energy_eV": -1.07, "lengths_Å": {"Si49–O83": 1.63, "Si48–H84": 1.48, "O83–H84": 2.4, "Si49–Si48": 3.79}, "stiff_vibrations_per_cm": [2187, 3688], "bonded_neighbours_Å": {"Si48": "H84 1.48, Si36 2.33, Si56 2.33, Si33 2.36", "Si49": "F81 1.58, F73 1.60, O83 1.63, Si41 2.35", "O83": "H85 0.97, Si49 1.63", "H84": "Si48 1.48"}, "hirshfeld_charges_e": {"Si48": 0.06, "Si49": 0.46, "O83": -0.28, "H84": -0.08}, "gap_eV": {"r²SCAN+rVV10": 1.57, "HSE06-D3(BJ)": 2.03}, "dipole_e_Å": -0.92}]}, "structures": {"about": "Positions in Å of the reacting groups and the atoms that hold them, with the vacuum along +z. The minima and saddles are r²SCAN+rVV10's. The slab is periodic in its plane, so two bonded atoms may be printed a cell apart.", "the path's start": "Si33 -0.03 5.42 12.45; Si36 2.73 2.77 12.31; Si41 4.16 6.76 13.69; Si48 1.37 4.04 13.78; Si49 2.57 5.64 15.01; Si56 0.50 2.18 14.94; F73 1.65 6.91 15.33; F81 3.08 5.15 16.43; O83 -0.08 5.22 16.25; H84 -0.42 4.55 16.87; H85 -0.13 6.06 16.72", "the saddle": "Si33 0.06 5.36 12.44; Si36 2.72 2.76 12.32; Si41 4.17 6.86 13.73; Si48 1.56 4.15 13.81; Si49 3.02 6.46 15.71; Si56 0.55 2.32 14.86; F73 2.82 7.96 16.21; F81 3.86 5.67 16.78; O83 1.39 6.04 16.29; H84 1.01 5.23 15.85; H85 0.73 6.79 16.41", "the path's end": "Si33 0.03 5.44 12.44; Si36 2.72 2.67 12.21; Si41 4.15 6.87 13.82; Si48 1.42 3.97 13.65; Si49 2.93 6.69 15.82; Si56 0.53 2.24 14.93; F73 2.88 8.23 16.23; F81 3.76 5.95 16.94; O83 1.39 6.17 15.80; H84 2.54 4.64 14.37; H85 0.80 6.63 16.42"}, "run_times": ["search for the lowest product with the learned potential PET-MAD and D3(BJ), 2 runs (82 to 85 atoms): 148 to 390 s each on 16 vCPUs (AMD EPYC, Intel Xeon).", "relaxations with the learned potential PET-MAD and D3(BJ) (82 atoms): 197 s on 8 vCPUs (AMD EPYC).", "search for the step's paths with the learned potential PET-MAD and D3(BJ) (85 atoms): 2,241 s on 16 vCPUs (AMD EPYC).", "starts for a second search with the learned potential PET-MAD and D3(BJ) (85 atoms): 289 s on 8 vCPUs (AMD EPYC).", "searches for saddles and their ends with a learned potential, and not DFT (85 atoms): 69 s on one shared H100.", "single points on a second search's paths with the learned potential PET-MAD and D3(BJ) (85 atoms): 34 s on 4 vCPUs (AMD EPYC).", "first guesses at the step's saddles with the learned potential PET-MAD and D3(BJ) (85 atoms): 179 s on 16 vCPUs (Intel Xeon).", "relaxations with a learned potential, and not DFT (85 atoms): 72 s on one shared H100.", "checks of the proposed structures with the learned potential PET-MAD and D3(BJ) (85 atoms): 27 s on 8 vCPUs (AMD EPYC).", "single points of a molecule or a capped cluster in HSE06-D3(BJ), ωB97M-V, r²SCAN+rVV10, in a triple-zeta basis, in PySCF, 5 runs (3 to 23 atoms): 12 to 275 s each on 8 vCPUs (AMD EPYC).", "CCSD(T) of a molecule or a capped cluster in a triple-zeta basis, with MP2 in a quadruple-zeta one, in PySCF, 4 runs (20 to 23 atoms): 614 to 1,670 s each on 16 vCPUs (AMD EPYC, Intel Xeon).", "CCSD(T) of a molecule or a capped cluster in a triple-zeta basis, with MP2 in a quadruple-zeta one, in PySCF (3 atoms): 6 s on 8 vCPUs (AMD EPYC)."]}